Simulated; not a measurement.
{"property": "core-level binding energies and their shifts (XPS)", "surface": "Ru(0001), with a full layer of H in fcc hollows", "species": "Cl2 (chlorine), after a reaction on the surface. It is split into 2 × Cl (bonded to the surface's Ru). Within the adsorbate 1 Cl–Cl bond opened. Within the slab 3 Ru–H bonds opened and 1 Ru–H bond formed.", "structure_from": "r²SCAN+rVV10 in our DFT code relaxed it, after a search with a learned potential. That search was for the whole adsorbate and met this product on the way, so other products may lie lower, and the barrier to it wasn't calculated. In that functional it lies at -2.21 eV from the clean slab and the free adsorbate.", "series": ["Core levels of the products of the adsorption of the halogens on Ru(0001), with a full layer of H in fcc hollows, changing the halogen", "Core levels of the products of the adsorption of chlorinating gases on Ru(0001), with a full layer of H in fcc hollows, changing the gas", "Core levels of the products of the adsorption of Cl2 on Ru(0001), changing how the surface is ended"], "slab": "The slab was cut from the bulk crystal, with 4 atomic layers. The lowest 2 are held at the bulk's places. Here its cell has 64 Ru, 16 H and 2 Cl in all, on 1.01 nm², which makes 0.99 of the added species per nm².", "definition": "A binding energy is the energy that takes one electron out of that atom's core shell, with the other electrons relaxed and the nuclei held, as in the main line of an X-ray photoelectron spectrum (XPS). It counts from the Fermi level. For a shift from a gas, the clean face's work function is added. A shift is this line less the other, so that a positive one is a higher binding energy. Its initial-state part is the change in the depth of the shell's Kohn–Sham level without a hole, and its final-state part is the rest, which is negative where the hole is better screened. Satellites, multiplets and vibrations are left out.", "method": "Plane-wave PAW DFT in VASP 6.6.1, in r²SCAN, RPBE and PBEsol, all on that one structure, with a cutoff of 450 eV, real-space projectors, Gaussian smearing of 0.15 eV, a shifted 3×3 mesh, and the Coulomb kernel cut off across the vacuum. The PAW files are Ru, H and Cl_GW. Each energy is the difference of two self-consistent total energies, with and without the hole (ΔSCF). The hole is spherical and has no spin, and the rest of the core is frozen. The runs have no spin. The electron goes to the Fermi level. Our own classical correction, for a charge and its mirror image with the calculated dipole, takes out the repulsion of the hole's periodic images. Charges are Bader's, from critic2, and count the hole's own. They're only a rough guide to a shift, since a hole makes its atom's basin swell, and the border between two atoms of one element moves easily. So a species' gain of Bader electrons overstates what the hole draws from the slab, most of all where its atom is bonded to the surface. A bond here is a distance within about 0.4 Å of the sum of two covalent radii.", "scale": "The calculation gives only differences, so each functional is made to match one measured line of each element, which no shift depends on: Cl 2p3/2 at 207.39 eV in HCl gas (as given by Beach, 1985); Ru 3d5/2 at 280 eV from the Fermi level in ruthenium (as given by the X-Ray Data Booklet).", "known_errors": "Our lab check was on faces of metals, clean and with atoms or small molecules. r²SCAN missed 19 measured shifts of the substrate's own top atoms by 0.07 eV on average, or 20% of their mean size (RPBE by 0.06 eV and PBEsol by 0.06 eV), and by 0.1 at most, and had the right sign in 15 of the 15 of 0.2 eV or more. It missed 34 binding energies by 0.20 eV on average, or 0.05% (RPBE by 0.26 eV and PBEsol by 0.27 eV), and by 0.7 at most. In a change of those from one species or surface to another it missed by 0.29 eV, or 23% of the changes' mean size. That met our own marks. On the molecules by which we chose the PAW files, r²SCAN's shifts differed on average from those of all-electron PySCF, whose whole core relaxes, by 0.09 eV for Cl (3%; 7 molecules; 0.03 eV in the final-state part alone) and 0.34 eV for Ru (5%; 3 molecules; 0.07 eV in the final-state part alone). In tests on Al, Cu or Ru, a line moved by 0.02 eV on average and 0.07 at most with the holes twice as far apart, at the same coverage (6 holes, in PBEsol); by 0.01 eV on average and 0.02 at most with a finer k-mesh (6 holes, in PBEsol); by 0.04 eV on average and 0.14 at most with a cutoff of 600 eV and exact projectors (6 holes, in r²SCAN). At the top of a tall species the holes' distance moved one by 0.11 eV. No thicker slab of a metal was tested. No shift of a surface species from a free molecule was checked against measurements, and such a one also has the error of the face's vacuum level. The lines are for this coverage, and include the field of the species in the other cells. In three PBEsol tests outside metals, a quarter of the coverage moved a line by 0.14 to 0.37 eV, or 14 to 27% of the species' change to the vacuum level. A line also depends on its structure: bonds 0.02 Å shorter moved one molecule's Hf 4f by 0.22 eV.", "substrate": {"about": "Its own lines are of a hole in a supercell of 96 atoms of the bulk crystal, at the slab's calculated lattice. The scales' crystals have lattices of their own, so even a pure metal's line can differ a little from the one that sets its scale.", "binding_energy_eV": {"Ru 3d5/2": {"r²SCAN": 279.99, "RPBE": 280.0, "PBEsol": 279.99}}, "clean_face's_work_function_eV": {"r²SCAN": 5.0, "RPBE": 4.84, "PBEsol": 5.03}, "work_function_with_the_species_in_r²SCAN_eV": 5.5}, "lines": [{"line": "Cl 2p3/2", "atom": "Cl1", "which_is": "Cl, bonded to 3 Ru of the surface", "atoms_like_it_with_itself": 1, "bond_lengths_ang": {"surface Ru": [2.45, 2.46, 2.46]}, "height_over_the_clean_face's_outermost_heavy_atom_ang": 1.9, "binding_energy_eV": {"r²SCAN": 198.59, "RPBE": 198.67, "PBEsol": 198.77}, "shifts": [{"from": "free Cl2's Cl bonded to Cl", "eV": {"r²SCAN": -4.33, "RPBE": -4.33, "PBEsol": -4.11}, "initial-state_part_in_r²SCAN_eV": -0.36, "final-state_part_in_r²SCAN_eV": -3.97}], "in_r²SCAN": {"bader_charge_without_and_with_the_hole_e": [-0.38, 0.01], "species'_gain_of_bader_electrons_with_the_hole": 0.64, "correction_for_the_hole's_images_already_included_eV": -0.01}}, {"line": "Cl 2p3/2", "atom": "Cl2", "which_is": "Cl, bonded to Ru of the surface", "atoms_like_it_with_itself": 1, "bond_lengths_ang": {"surface Ru": [2.48]}, "height_over_the_clean_face's_outermost_heavy_atom_ang": 2.6, "binding_energy_eV": {"r²SCAN": 196.43, "RPBE": 196.57, "PBEsol": 196.67}, "shifts": [{"from": "free Cl2's Cl bonded to Cl", "eV": {"r²SCAN": -6.48, "RPBE": -6.43, "PBEsol": -6.21}, "initial-state_part_in_r²SCAN_eV": -2.72, "final-state_part_in_r²SCAN_eV": -3.76}], "in_r²SCAN": {"bader_charge_without_and_with_the_hole_e": [-0.49, 0.01], "species'_gain_of_bader_electrons_with_the_hole": 0.55, "correction_for_the_hole's_images_already_included_eV": -0.03}}, {"line": "Ru 3d5/2", "atom": "Ru3", "which_is": "surface Ru bonded to 2 H and 9 Ru, and to Cl of the species", "atoms_like_it_with_itself": 3, "bond_lengths_ang": {"H": [1.89, 1.89], "Ru": "2.61 to 2.77", "species Cl": [2.46]}, "height_over_the_clean_face's_outermost_heavy_atom_ang": 0.0, "binding_energy_eV": {"r²SCAN": 279.87, "RPBE": 279.88, "PBEsol": 279.87}, "shifts": [{"from": "the substrate's own line", "eV": {"r²SCAN": -0.12, "RPBE": -0.11, "PBEsol": -0.12}, "initial-state_part_in_r²SCAN_eV": -0.07, "final-state_part_in_r²SCAN_eV": -0.05}], "in_r²SCAN": {"bader_charge_without_and_with_the_hole_e": [0.22, -0.1], "correction_for_the_hole's_images_already_included_eV": 0.0}}, {"line": "Ru 3d5/2", "atom": "Ru4", "which_is": "surface Ru bonded to 4 H and 9 Ru", "atoms_like_it_with_itself": 1, "bond_lengths_ang": {"H": [1.59, 1.78, 1.8, 1.8], "Ru": "2.69 to 2.74"}, "height_over_the_clean_face's_outermost_heavy_atom_ang": 0.1, "binding_energy_eV": {"r²SCAN": 279.96, "RPBE": 279.97, "PBEsol": 279.9}, "shifts": [{"from": "the substrate's own line", "eV": {"r²SCAN": -0.03, "RPBE": -0.02, "PBEsol": -0.09}, "initial-state_part_in_r²SCAN_eV": -0.15, "final-state_part_in_r²SCAN_eV": 0.12}], "in_r²SCAN": {"bader_charge_without_and_with_the_hole_e": [0.19, -0.17], "correction_for_the_hole's_images_already_included_eV": 0.0}}, {"line": "Ru 3d5/2", "atom": "Ru5", "which_is": "surface Ru bonded to 3 H and 9 Ru, and to Cl of the species", "atoms_like_it_with_itself": 1, "bond_lengths_ang": {"H": [1.89, 1.91, 1.97], "Ru": "2.67 to 2.75", "species Cl": [2.48]}, "height_over_the_clean_face's_outermost_heavy_atom_ang": 0.1, "binding_energy_eV": {"r²SCAN": 280.0, "RPBE": 280.0, "PBEsol": 279.99}, "shifts": [{"from": "the substrate's own line", "eV": {"r²SCAN": 0.0, "RPBE": 0.01, "PBEsol": -0.01}, "initial-state_part_in_r²SCAN_eV": 0.07, "final-state_part_in_r²SCAN_eV": -0.07}], "in_r²SCAN": {"bader_charge_without_and_with_the_hole_e": [0.32, -0.01], "correction_for_the_hole's_images_already_included_eV": 0.0}}], "agreement_of_the_functionals": {"shifts_whose_sign_they_agree_on": 3, "shifts_whose_sign_they_disagree_on": 0, "other_shifts_within_0.1_eV_of_zero_in_one_or_more": 2, "their_mean_span": "0.12 eV, or 5% of the shifts' mean size"}, "clean_face's_top_atoms'_binding_energies_in_r²SCAN_eV": ["Ru bonded to 3 H and 9 Ru, 0.0 Å deep: 279.77", "Ru bonded to 12 Ru, 2.1 Å deep: 280.10"], "structure": {"about": "In Å, with z along the outward normal. The atoms with lines are numbered, and the rest of the species and the slab's nearest atoms follow.", "cell_ang": [[10.788, 0.0, 0.0], [-5.394, 9.343, 0.0], [0.0, 0.0, 19.0]], "atoms": ["Cl1 0.00 0.00 0.00", "Cl2 -0.04 3.25 0.67", "Ru3 -0.02 -1.53 -1.93", "Ru4 -2.69 7.78 -1.82", "Ru5 -0.01 3.16 -1.81", "H -2.73 7.81 -0.23", "H -1.36 7.03 -0.91", "H -4.04 6.97 -0.95", "H -2.65 9.36 -0.94", "H -1.39 -2.36 -0.93", "H 1.46 2.31 -0.98", "H -1.49 2.28 -0.99", "H 0.00 4.92 -0.92", "Ru -1.33 0.75 -1.91", "Ru 1.32 0.78 -1.92", "Ru -1.35 -0.77 -4.04", "Ru 0.00 -3.10 -4.02", "Ru 1.35 -0.77 -4.04", "Ru -1.36 5.46 -1.95", "Ru -1.34 3.90 -4.02", "Ru 1.34 3.90 -4.02", "Ru 1.36 5.47 -1.94", "Ru 0.00 1.58 -4.01", "Ru -1.35 8.57 -4.04", "Ru 0.02 7.80 -1.94", "Ru -2.73 -1.56 -1.94", "Ru -2.70 6.23 -4.05", "Ru -1.37 -3.90 -1.93", "Ru -2.73 3.14 -1.94"]}, "run_times": ["the ground state of a slab in VASP, in PBEsol and then RPBE and then r²SCAN (82 atoms): 1,242 s on 16 vCPUs (AMD EPYC).", "a core hole of a slab in VASP, in PBEsol and then RPBE and then r²SCAN, 5 runs (82 atoms): 896 to 2,131 s each on 16 vCPUs (AMD EPYC)."]}